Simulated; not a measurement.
{"formula": "NiSnF6", "space_group": "C2/m", "property": "Mössbauer parameters", "of": {"nucleus": "119Sn"}, "method": {"name": "r²SCAN", "program": "dft", "known_error": "In our tests its isomer shifts missed 27 measured ones by 0.12 mm/s on average, and its splittings were typically a quarter off, and too large for tin(II)."}, "notes": ["The parameters are for atoms at rest. Velocities are for the γ ray of 23.87 keV. They are calculated without the U, on the structure and in the magnetic order that r²SCAN+U gave. The splitting has the sign of eQVzz, for the excited level's tabulated quadrupole moment Q of −132 mb (Stone, IAEA, INDC(NDS)-0833, 2021).", "The hyperfine field rests on the calculated magnetic order, leaves out its orbital and dipolar parts, and isn't given as a value. At Sb in Pd₂MnSb it was 15% too large (Phys. Rev. C 13, OSTI 7362589).", "The isomer shift is against CaSnO₃ or SnO₂, from the density at the nucleus by a straight line that is fitted to the measured shifts of 27 sites. How well it ranks similar crystals hasn't been tested.", "Spin–orbit coupling is left out, which can move the gradients at and beside Sn. In our tests it moved some heavy elements' by next to nothing, and Bi's in Bi₂Se₃ by over half.", "The gradients are those of the magnetic state, whose order, uneven filling of the orbitals or slight distortion can give a site a gradient or an asymmetry that the structure's symmetry forbids.", "Where the asymmetry is near 1, the signs and Vzz's axis say little.", "The remaining notes are on the crystal's structure and ground state.", "In our tests on five chlorides and bromides, the gap in r²SCAN with a U was up to 1.5 eV too narrow. We have tested no fluoride, whose gap may be several eV too narrow.", "r²SCAN+U can choose the wrong magnetic order, or give one to a crystal that really has none."], "caution": "The crystal's structure or ground state is in some doubt; see the notes after the results.", "values": {"sites": {"Sn": {"isomer_shift_mm_per_s": -0.35, "quadrupole_splitting_mm_per_s": 0.04, "Vzz_1e21_V_per_m2": -0.42, "asymmetry": 0.9, "Vzz_axis": "along b", "contact_hyperfine_field_T": null}}}, "structure": {"cell": {"a": 9.22, "b": 5.598, "c": 5.304, "beta": 125.11}, "sites": [["Ni", "2a", 0, 0, 0], ["Sn", "2d", 0, 0.5, 0.5], ["F", "4i", 0.2523, 0, 0.1313], ["F", "8j", 0.0603, 0.2518, 0.3119]], "relaxed_in": "r²SCAN+U (U = 2.4 eV on Ni)", "starting_structure": "a calculated one from the Alexandria database"}, "ground_state": {"method": "r²SCAN+U", "program": "dft", "energy_above_hull_meV_per_atom": 12, "magnetic_order": "antiferromagnetic"}, "notes_on_the_results": {"notes": ["At Sn the calculation gives a contact hyperfine field of size 5.8 T.", "By Löwdin's projections, Sn's valence shell holds 0.70 s and 1.17 p electrons, of which the p orbital along the axis of Vzz holds 0.39 electrons, and the two across it 0.39 each on average. These counts move charge from anions to cations, so they compare only between sites with like neighbours, and to about 0.03 electron. In our tests an imbalance of under 0.2 electron followed the gradient poorly. In a few test crystals an s electron was worth about +3.6 mm/s of shift, and a p electron −0.4.", "The remaining notes are on the crystal's structure and ground state.", "The crystal lies 12 meV per atom above another structure of this formula, one from the Materials Project in space group R-3."]}, "run_times": {"this_property": ["r²SCAN single point, 2 runs (16 atoms, spin-polarised): 9 s (48 k-points) and 16 s (192 k-points) on 16 vCPUs (AMD EPYC).", "r²SCAN single point with electric field gradients (16 atoms, 192 k-points, spin-polarised): 22 s on 16 vCPUs (AMD EPYC).", "r²SCAN single point (16 atoms, 192 k-points, spin-polarised): 33 s on 16 vCPUs (AMD EPYC).", "Together these used 21 vCPU-minutes."]}}